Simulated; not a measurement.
{"title": "Selective deposition: HfCl₄ [hafnium tetrachloride] on a layer of the inhibitor Et₂S [diethyl sulfide] on bare Cu(111)", "layer": {"each_molecule_binds_by": "Et₂S → C₄H₉S* + ½ H₂", "molecules_in_the_full_cell": 4, "molecules_per_nm2": 2.7, "note": "The layer is taken as given here, whether or not it would form and last at a process's temperature."}, "notation": "A star marks what is bound to the surface, and an inhibitor's group is written as its formula in square brackets.", "series": [{"series": "Selective deposition: HfCl₄ [hafnium tetrachloride] on a layer of Et₂S [diethyl sulfide] on each surface", "what_changes": "the surface"}, {"series": "Selective deposition: each precursor on a layer of Et₂S [diethyl sulfide] on bare Cu(111)", "what_changes": "the precursor"}, {"series": "Selective deposition: HfCl₄ [hafnium tetrachloride] on a layer of each inhibitor on bare Cu(111)", "what_changes": "the inhibitor"}], "method": {"slab": "The slab was cut from the bulk crystal, with 4 atomic layers. The lowest 2 are held at the bulk's places. Its pattern was then repeated in a wider cell. Learned potentials proposed the layer's packing. For this record DFT relaxed all but the 54 held atoms of the slab's 164 (Cu₁₀₈C₁₆H₃₆S₄), in a periodic cell of 13.08 by 13.08 Å at 120° (1.48 nm²) that is 27.5 Å high. Those atoms and that height are the full layer's.", "dft": "Plane-wave PAW DFT, with a cutoff of 510 eV (around which the plane waves fade out), a 2×2 mesh of k-points shifted from Γ by 0.5 and 0.5 of a step, Gaussian smearing of 0.2 eV and a dipole correction. Each gas is one molecule in a box, at the same cutoff. Structures were converged on r²SCAN+rVV10's own forces, to 0.05 eV/Å, or at worst 0.1, unless a doubt says otherwise, by our optimiser, in which a learned potential only chooses the next point. Each energy is then a single point with a search for lower electronic states, magnetic ones included. The values in optB88-vdW and rev-vdW-DF2 are such single points on r²SCAN+rVV10's structures, and not those methods' own minima or saddles.", "search": "The structures were proposed by the potential PET-MAD (PET-MAD-S 1.6, learned from r²SCAN without spin), with D3(BJ) added. For binding, the whole precursor was dropped on the layer from up to 32 starts, and the lowest were briefly annealed with the layer. A reaction's own start counts as bound too, unless the potential's way in to it has a hump that would hinder it. A lower start behind such a hump is noted, or listed as a reaction if it binds by over 1.8 eV. Each search's energies count from the lowest, in DFT, of a few forms of the layer alone, among them any lower one that it had itself made. These reactions were searched, unless a note says otherwise: the sort that is fastest on the clean face and up to two others, at the roomiest places that the layer leaves, and the likeliest of a few sorts of attack on the inhibitor. For each, the precursor was lowered into the layer from up to 32 starts, held with its bonds half made, and annealed. The lowest structures were climbed to saddles, or scanned along those bonds. Where the top was low, the precursor was also drawn back out by stages, to look for a higher point on its way in. DFT then converged the best path's top and its products, but didn't follow the path between them. A saddle has a negative curvature in DFT along the reacting bonds, and may have soft unstable motions besides. Where none was reached, the top is a structure that springs held, without the springs' energy, which can lie above or below the true saddle. Where the way in has a top too, the values are for the one whose free energy at 500 K is estimated to be higher, and each rate takes whichever is higher by its own method and temperature. A second learned potential also annealed some of the best structures, and its structure is used where DFT found that clearly lower. A lower pose or path, or another reaction altogether, may exist.", "states": "All of these are r²SCAN+rVV10's, unless a key names another method. An atom's number is its place in the cell, and a bonded neighbour is any atom within about 1.3 times the sum of the covalent radii, which at a saddle can be a mere contact. Energies count from the surface before the step, with any arriving gas far away. The dipole is the whole cell's, and is positive where its positive end is on top. The room above a site is the mean distance to the inhibitors' nearest heavy atom from points 1.5, 3 and 4.5 Å above it, each counted up to 6 Å. Positions are those of the precursor and the atoms that hold it, with the vacuum along +z.", "rates": "Rates are by transition-state theory, from each named method's energies on r²SCAN+rVV10's structures, with a value for each temperature. The spread is the range of the methods' logarithms. rev-vdW-DF2 and optB88-vdW are close kin, so their agreement shows little. Gases are ideal, with their translation, rigid rotation, symmetry number and spin. Vibrations from the clean face are r²SCAN+rVV10's harmonic ones for the same sort of state without the inhibitor, so they leave out any entropy that crowding takes. Estimated vibrations come from a rule of ours, which turns a gas's rigid motions into soft vibrations and is fitted to calculated ones, so their prefactors are only typical ones. On 919 calculated states, most of them outside that fit, it misses the free energy's thermal part by 12% on average (about 13-fold in a rate at 280 °C), and by far more with bulky ligands, so it's shifted to match a like calculated state where there is one. Every site is taken to cover 0.2 nm², to match the calculated one, to ignore its neighbours and to trap each molecule that strikes it while it's empty. Desorption follows from that by detailed balance. “At once” marks a constant over kT/h, about 10¹³ s⁻¹, where this theory fails and no spread is given. A reaction's rate is how fast an unreacted site is converted for good, if that were its only reaction. A product can fall back until its by-product leaves, or until a further step uses it up, which is assumed to take a second. Only the time that a site spends unreacted is counted, so a rate can exceed that step's. The rate includes the wait for a molecule, so it can't exceed the collisions, and methods that all reach that limit may still differ on the barrier. Tunnelling, other conformers and a weakly bound molecule's free gliding are left out, so the spread isn't the whole error. These are single steps on an ideal face, and not rates of growth."}, "known_errors": ["This method's transition states missed our check against measurements: r²SCAN+rVV10 put 18 of 19, mostly of small molecules on silicon and metals, lower against the gas than experiments do, and was off by 0.38 eV on average (76% of their mean size, or 3.7 decades in a rate at 250 °C), and rev-vdW-DF2 by 0.30 eV (59%). A second check judged r²SCAN+rVV10's mean errors by pass marks that we fixed beforehand. Its measurements are mostly of small molecules, and its desorptions mostly of weakly bound ones, near 200 K. The 55 free-energy barriers to desorption from metals were 22% off, mostly too high, which passes, but is no better than guessing one value for all (rev-vdW-DF2 was 30% off, mostly too low, and misses). Without Au and Ag r²SCAN+rVV10's error is 32%, which would miss. The 31 on bare oxides and graphite were 18% off, which passes (rev-vdW-DF2 was 29% off, and misses). The 20 prefactors of desorption were 1.5 decades off, mostly too high, which only just passes, but is no better than guessing one value for all. The 16 free-energy barriers to a first reaction on metals were 26% off, mostly too low, which misses (rev-vdW-DF2 was 26% off, mostly too low, and misses). The 14 free-energy barriers to a layer's decomposition on metals were 51% off, mostly too high, which misses, and is no better than guessing one value for all (rev-vdW-DF2 was 50% off, and misses). The worst was four times too high, in a perfect layer that left its fragments no free site, and 3 more layers gave no value. The 10 chances that a precursor reacts at a collision were 4.2 decades off, too high in 8, which misses, and is no better than guessing one value for all (rev-vdW-DF2 was 4.0 decades off, too high in 8, and misses). About half of those references are our estimates from the dose that saturates a face, whereas the calculation is for its best site. The 12 chances that H₂ or CH₄ reacts at a collision with a metal were 1.6 decades off, too high in 12, which passes (rev-vdW-DF2 was 1.0 decades off, too high in 10, and passes). The 43 full layers' densities were 27% off, which misses. On metals the outcome was right for 42 of 43 molecules that react on heating, and 18 of 27 that leave whole, which misses. Another 5 of its slowest cases hadn't ended. No rate was checked for a precursor of Mo, Ru or Hf, on a native oxide, or for any precursor on a layer.", "The layer is one packing in a small periodic cell, on an ideal slab, and a missing molecule repeats in every cell. A real layer has a range of gaps, and boundaries and dirt, and can spread aside to make room. A co-reactant can also change it, as by hydrolysing a silane's remaining ligands. So these numbers don't say whether a real film grows. No barrier in a layer has been checked against a measurement.", "Forty cases on layers were searched again, from another seed and with twice the effort. In r²SCAN+rVV10, 76 bound states moved by 0.06 eV on average (5% of the binding), and three were lower by 0.2 to 0.9 eV. 126 reactions' tops moved by 0.15 eV (13% of their mean distance from the gas's level): 12 were lower by 0.2 to 1.3 eV, and 14 higher by 0.2 to 1.0. So the fastest rate at 250 °C moved over a hundredfold on 17 of 75 faces. Both searches share their potentials and their rules for sites, and can miss the same path.", "Outside the rates, energies are electronic ones, extrapolated to no smearing, with no zero-point, thermal or entropy terms and no spin–orbit coupling. They hold for this slab and coverage, and the slab's size wasn't varied for this case.", "These are calculated steps on ideal slabs, and no forecast of whether or where a film grows, even where the methods agree. A rule that we built on such steps called 22 of 50 published cases of selective deposition rightly (44%), where always saying “no selectivity” gets 25."], "on_the_full_layer": {"the_layer_alone": {"room_above_the_roomiest_site_Å": 2.5, "work_function_eV": 3.11, "dipole_e_Å": 1.52}, "binding": {"doubts": ["Some of these results are doubtful; see the notes after them."], "value": {"quantity": "adsorption energy of the whole precursor, which is negative where it binds", "eV": {"r²SCAN+rVV10": -1.12, "optB88-vdW": -0.84, "rev-vdW-DF2": -0.7}, "agreement": "The slab's 3 methods with dispersion agree on the sign, and span 0.42 eV, or 38% of r²SCAN+rVV10's value."}, "held_by": "bonding of its Hf to the face's Cu, bonding of its Hf to an inhibitor's S and bonding of its Cl to the face's Cu", "shortest_distances_Å": {"its Cl to the face's Cu": 2.53, "its Hf to an inhibitor's S": 2.76, "its Hf to the face's Cu": 2.82}, "height_of_its_Hf_above_the_undisturbed_layer's_highest_heavy_atom_Å": -1.1, "bader_charge_of_the_bound_molecule_e": -0.32, "notes_on_the_results": {"doubts": ["The search moved inhibitors by up to 2.8 Å across the face, and the energies include that. No barrier to those moves was calculated, so the layer may block more than this shows."]}}, "reactions": [{"sort": "scission of its Hf–Cl bond", "equation": "HfCl₄ → HfCl₃* + Cl*", "outcome": "DFT converged a saddle, which in the learned potential leads from the whole precursor to the products.", "doubts": ["Its way in between the inhibitors wasn't followed all the way from the gas, and may have a higher point.", "Some of these results are doubtful; see the notes after them."], "values": [{"quantity": "energy of the saddle, from the layer and the gas apart", "eV": {"r²SCAN+rVV10": -0.85, "optB88-vdW": -0.47, "rev-vdW-DF2": -0.38}, "agreement": "The slab's 3 methods with dispersion agree on the sign, and span 0.47 eV, or 55% of r²SCAN+rVV10's value."}, {"quantity": "barrier, from the bound precursor to the saddle", "eV": {"r²SCAN+rVV10": 0.27, "optB88-vdW": 0.37, "rev-vdW-DF2": 0.33}, "agreement": "The slab's 3 methods with dispersion span 0.10 eV, or 37% of r²SCAN+rVV10's value."}, {"quantity": "that top less the same reaction's on the clean face, each from its own reactants apart, in its own cell and at its own best site, which needn't be the same one", "eV": {"r²SCAN+rVV10": 0.26, "optB88-vdW": 0.23, "rev-vdW-DF2": 0.26}, "agreement": "The slab's 3 methods with dispersion agree on the sign, and span 0.03 eV, or 12% of r²SCAN+rVV10's value."}, {"quantity": "reaction energy with all the products on the surface, from the layer and the gas apart", "eV": {"r²SCAN+rVV10": -0.99, "optB88-vdW": -0.53, "rev-vdW-DF2": -0.46}, "agreement": "The slab's 3 methods with dispersion agree on the sign, and span 0.53 eV, or 54% of r²SCAN+rVV10's value."}], "states": [{"state": "the reaction's top", "energy_eV": -0.85, "lengths_Å": {"Hf165–Cl167": 3.6, "Cl167–Cu105": 2.77}, "height_of_its_Hf_above_the_undisturbed_layer's_highest_heavy_atom_Å": -1.3, "bonded_neighbours_Å": {"Cu105": "9 Cu at 2.46 to 2.56, Hf165 3.01", "Hf165": "Cl168 2.36, Cl169 2.38, Cl166 2.40, Cu102 2.63, Cu105 3.01, Cu106 3.11, S111 2.73", "Cl167": "Cu85 2.32, Cu107 2.35"}, "bader_charges_e": {"Cu105": 0.0, "Hf165": 2.19, "Cl167": -0.59}, "work_function_eV": 3.57, "dipole_e_Å": 1.13}, {"state": "the products on the surface", "energy_eV": -0.99, "lengths_Å": {"Hf165–Cl167": 4.41, "Cl167–Cu105": 3.5}, "height_of_its_Hf_above_the_undisturbed_layer's_highest_heavy_atom_Å": -1.4, "bonded_neighbours_Å": {"Cu105": "9 Cu at 2.44 to 2.54, Hf165 2.93", "Hf165": "Cl168 2.38, Cl169 2.38, Cl166 2.42, Cu102 2.62, Cu105 2.93, Cu106 2.96, S111 2.70", "Cl167": "Cu85 2.35, Cu88 2.37, Cu107 2.40"}, "bader_charges_e": {"Cu105": -0.09, "Hf165": 2.16, "Cl167": -0.58}, "work_function_eV": 3.52, "dipole_e_Å": 1.18}], "positions_Å": {"the reaction's top": "Cu85 2.88 5.02 12.14; Cu102 2.91 10.05 12.05; Cu105 2.90 7.58 12.14; Cu106 5.03 8.81 12.15; Cu107 5.10 6.31 12.14; S111 5.46 10.80 14.57; Hf165 3.16 9.35 14.57; Cl166 1.17 8.03 14.89; Cl167 3.86 5.85 14.08; Cl168 2.20 11.33 15.44; Cl169 4.13 8.29 16.48"}, "notes_on_the_results": {"doubts": ["The search moved inhibitors by up to 2.7 Å across the face, and the energies include that. No barrier to those moves was calculated, so the layer may block more than this shows."]}}, {"sort": "an attack at the S that anchors the inhibitor, with a ligand going to the face's Cu", "equation": "[C₄H₉S]* + HfCl₄ → Cl* + [C₄H₉S]HfCl₃*", "outcome": "Its products didn't keep their bonds as DFT relaxed them."}], "rates": {"celsius": [150, 250, 350], "gas_pressure_Pa": 10, "log10_collisions_with_a_site_per_second": [4.2, 4.1, 4.1], "the_whole_molecule": {"vibrations": "estimated", "entropy_of_adsorption_J_per_mol_K_at_250_C_and_1_bar": -171, "desorption": {"log10_prefactor_per_second_at_250_C": 16.8, "arrhenius_activation_energy_eV_at_250_C": {"r²SCAN+rVV10": 1.06, "rev-vdW-DF2": 0.64, "optB88-vdW": 0.78}, "log10_rate_constant_per_second": {"r²SCAN+rVV10": [4.2, 6.7, 8.3], "rev-vdW-DF2": [9.2, 10.7, 11.7], "optB88-vdW": [7.5, 9.3, 10.5], "spread": [5.0, 4.0, 3.4]}}, "log10_share_of_sites_taken_if_it_did_not_react": {"r²SCAN+rVV10": [-0.3, -2.6, -4.2], "rev-vdW-DF2": [-5.1, -6.6, -7.6], "optB88-vdW": [-3.4, -5.2, -6.5], "spread": [4.8, 4.0, 3.4]}}, "reactions": [{"equation": "HfCl₄ → HfCl₃* + Cl*", "note": "By r²SCAN+rVV10 at 150 °C its product mostly falls back, so its rate rests on the assumed further step, and would be higher if that is quicker.", "vibrations": "from the clean face and estimated", "over_its_transition_state_from_the_bound_molecule": {"log10_prefactor_per_second_at_250_C": 13.1, "arrhenius_activation_energy_eV_at_250_C": {"r²SCAN+rVV10": 0.32, "rev-vdW-DF2": 0.37, "optB88-vdW": 0.42}, "log10_rate_constant_per_second": {"r²SCAN+rVV10": [9.3, 10.1, 10.5], "rev-vdW-DF2": [8.7, 9.5, 10.1], "optB88-vdW": [8.2, 9.1, 9.7], "spread": [1.1, 1.0, 0.8]}}, "log10_reverse_rate_constant_per_second": {"r²SCAN+rVV10": [10.5, 10.9, 11.1], "rev-vdW-DF2": [11.2, 11.4, 11.5], "optB88-vdW": [11.5, 11.7, 11.7], "spread": [1.0, 0.8, 0.6]}, "log10_rate_of_first_reaching_its_product_per_site_per_second": {"r²SCAN+rVV10": [4.2, 4.1, 4.1], "rev-vdW-DF2": [3.5, 2.9, 2.5], "optB88-vdW": [4.1, 3.7, 3.2], "spread": [0.7, 1.2, 1.6]}, "log10_rate_per_site_per_second": {"r²SCAN+rVV10": [-1.6, -3.4, -4.8], "rev-vdW-DF2": [-7.6, -8.4, -9.0], "optB88-vdW": [-6.7, -7.8, -8.5], "spread": [6.0, 5.0, 4.2]}}]}}, "on_the_layer_with_one_molecule_missing": {"the_layer_alone": {"room_above_the_roomiest_site_Å": 4.3, "work_function_eV": 3.37, "dipole_e_Å": 1.3}, "binding": {"value": {"quantity": "adsorption energy of the whole precursor, which is negative where it binds", "eV": {"r²SCAN+rVV10": -1.58, "optB88-vdW": -1.23, "rev-vdW-DF2": -1.1}, "agreement": "The slab's 3 methods with dispersion agree on the sign, and span 0.48 eV, or 30% of r²SCAN+rVV10's value."}, "held_by": "bonding of its Hf to the face's Cu and bonding of its Cl to the face's Cu", "shortest_distances_Å": {"its Cl to the face's Cu": 2.42, "its Hf to the face's Cu": 2.8}, "height_of_its_Hf_above_the_undisturbed_layer's_highest_heavy_atom_Å": -1.2, "bader_charge_of_the_bound_molecule_e": -0.32}, "reactions": [{"sort": "scission of its Hf–Cl bond", "equation": "HfCl₄ → HfCl₃* + Cl*", "outcome": "DFT converged a saddle, which in the learned potential leads from the whole precursor to the products.", "doubts": ["Some of these results are doubtful; see the notes after them."], "values": [{"quantity": "energy of the saddle, from the layer and the gas apart", "eV": {"r²SCAN+rVV10": -1.43, "optB88-vdW": -0.97, "rev-vdW-DF2": -0.88}, "agreement": "The slab's 3 methods with dispersion agree on the sign, and span 0.55 eV, or 38% of r²SCAN+rVV10's value."}, {"quantity": "barrier, from the bound precursor to the saddle", "eV": {"r²SCAN+rVV10": 0.15, "optB88-vdW": 0.26, "rev-vdW-DF2": 0.22}, "agreement": "The slab's 3 methods with dispersion span 0.11 eV, or 73% of r²SCAN+rVV10's value."}, {"quantity": "that top less the same reaction's on the clean face, each from its own reactants apart, in its own cell and at its own best site, which needn't be the same one", "eV": {"r²SCAN+rVV10": -0.32, "optB88-vdW": -0.27, "rev-vdW-DF2": -0.24}, "agreement": "The slab's 3 methods with dispersion agree on the sign, and span 0.08 eV, or 25% of r²SCAN+rVV10's value."}, {"quantity": "reaction energy with all the products on the surface, from the layer and the gas apart", "eV": {"r²SCAN+rVV10": -1.54, "optB88-vdW": -1.03, "rev-vdW-DF2": -0.96}, "agreement": "The slab's 3 methods with dispersion agree on the sign, and span 0.58 eV, or 38% of r²SCAN+rVV10's value."}], "states": [{"state": "the reaction's top", "energy_eV": -1.43, "lengths_Å": {"Hf151–Cl152": 3.09, "Hf151–Cu85": 2.92, "Cl152–Cu85": 2.37}, "height_of_its_Hf_above_the_undisturbed_layer's_highest_heavy_atom_Å": -1.3, "bonded_neighbours_Å": {"Cu85": "Cl152 2.37, 9 Cu at 2.45 to 2.57, Hf151 2.92", "Hf151": "Cl154 2.34, Cl155 2.34, Cl153 2.38, Cl152 3.09, Cu87 2.72, Cu84 2.76, Cu85 2.92", "Cl152": "Cu85 2.37, Cu105 2.51, Cu107 2.58, Hf151 3.09"}, "bader_charges_e": {"Cu85": 0.02, "Hf151": 2.19, "Cl152": -0.61}, "work_function_eV": 3.85, "dipole_e_Å": 0.9}, {"state": "the products on the surface", "energy_eV": -1.54, "lengths_Å": {"Hf151–Cl152": 4.33, "Hf151–Cu85": 3.59, "Cl152–Cu85": 2.4}, "height_of_its_Hf_above_the_undisturbed_layer's_highest_heavy_atom_Å": -1.3, "bonded_neighbours_Å": {"Cu85": "Cl152 2.40, 9 Cu at 2.45 to 2.61", "Hf151": "Cl155 2.33, Cl153 2.35, Cl154 2.35, Cu87 2.60, Cu86 2.87, Cu84 3.01", "Cl152": "Cu105 2.37, Cu107 2.39, Cu85 2.40"}, "bader_charges_e": {"Cu85": 0.12, "Hf151": 2.16, "Cl152": -0.58}, "work_function_eV": 3.82, "dipole_e_Å": 0.92}], "positions_Å": {"the reaction's top": "Cu84 0.73 3.76 12.11; Cu85 2.86 4.96 12.18; Cu87 2.90 2.51 12.08; Cu105 2.85 7.53 12.16; Cu107 5.06 6.30 12.17; Hf151 2.04 3.40 14.50; Cl152 3.44 6.13 14.16; Cl153 0.94 1.37 15.06; Cl154 4.03 3.07 15.69; Cl155 0.68 4.80 15.79"}, "notes_on_the_results": {"doubts": ["The search moved inhibitors by up to 1.8 Å across the face, and the energies include that. No barrier to those moves was calculated, so the layer may block more than this shows."]}}], "not_searched": ["No further reaction was searched, since in the learned potential the precursor reacts freely with the face itself."], "rates": {"celsius": [150, 250, 350], "gas_pressure_Pa": 10, "log10_collisions_with_a_site_per_second": [4.2, 4.1, 4.1], "the_whole_molecule": {"vibrations": "estimated", "entropy_of_adsorption_J_per_mol_K_at_250_C_and_1_bar": -171, "desorption": {"log10_prefactor_per_second_at_250_C": 16.8, "arrhenius_activation_energy_eV_at_250_C": {"r²SCAN+rVV10": 1.52, "rev-vdW-DF2": 1.04, "optB88-vdW": 1.17}, "log10_rate_constant_per_second": {"r²SCAN+rVV10": [-1.3, 2.2, 4.5], "rev-vdW-DF2": [4.5, 6.9, 8.5], "optB88-vdW": [2.9, 5.6, 7.4], "spread": [5.8, 4.7, 4.0]}}, "log10_share_of_sites_taken_if_it_did_not_react": {"r²SCAN+rVV10": [0.0, 0.0, -0.6], "rev-vdW-DF2": [-0.5, -2.8, -4.4], "optB88-vdW": [0.0, -1.5, -3.3], "spread": [0.5, 2.8, 3.8]}}, "reactions": [{"equation": "HfCl₄ → HfCl₃* + Cl*", "note": "By r²SCAN+rVV10 at 150 °C its product mostly falls back, so its rate rests on the assumed further step, and would be higher if that is quicker, as when its parts move apart on the metal or one of them desorbs.", "vibrations": "from the clean face and estimated", "over_its_transition_state_from_the_bound_molecule": {"log10_prefactor_per_second_at_250_C": 13.1, "arrhenius_activation_energy_eV_at_250_C": {"r²SCAN+rVV10": 0.2, "rev-vdW-DF2": 0.26, "optB88-vdW": 0.3}, "log10_rate_constant_per_second": {"r²SCAN+rVV10": [10.7, 11.2, 11.5], "rev-vdW-DF2": [10.0, 10.6, 11.0], "optB88-vdW": [9.5, 10.2, 10.7], "spread": [1.2, 1.0, 0.8]}}, "log10_reverse_rate_constant_per_second": {"r²SCAN+rVV10": [10.9, 11.2, 11.3], "rev-vdW-DF2": [11.2, 11.4, 11.6], "optB88-vdW": [11.5, 11.7, 11.8], "spread": [0.6, 0.5, 0.5]}, "log10_rate_of_first_reaching_its_product_per_site_per_second": {"r²SCAN+rVV10": [4.2, 4.1, 4.1], "rev-vdW-DF2": [4.2, 4.1, 4.1], "optB88-vdW": [4.2, 4.1, 4.1], "spread": [0.0, 0.0, 0.0]}, "log10_rate_per_site_per_second": {"r²SCAN+rVV10": [-0.2, 0.0, -0.4], "rev-vdW-DF2": [-1.8, -3.6, -5.0], "optB88-vdW": [-2.1, -3.0, -4.4], "spread": [1.9, 3.6, 4.6]}}]}}, "run_times": ["annealing of the layer with the learned potential PET-MAD and D3(BJ), 2 runs (150 to 164 atoms): 424 to 443 s each on 16 vCPUs (AMD EPYC).", "search for the precursor's poses on the layer with the learned potential PET-MAD and D3(BJ), 2 runs (155 to 169 atoms): 580 to 738 s each on 16 vCPUs (AMD EPYC).", "search for the precursor's reaction in the layer with the learned potential PET-MAD and D3(BJ), 3 runs (155 to 169 atoms): 2,747 to 5,162 s each on 16 vCPUs (AMD EPYC).", "r²SCAN+rVV10 relaxation of a molecule in the DFT code, with the learned potential PET-MAD choosing the steps (5 atoms): 25 s on 8 vCPUs (AMD EPYC).", "r²SCAN+rVV10 single point of a molecule in the DFT code, with a search for lower electronic states (5 atoms): 30 s on 8 vCPUs (AMD EPYC).", "r²SCAN+rVV10 relaxation, with the learned potential PET-MAD choosing the steps, 12 runs (150 to 169 atoms): 62 to 1,189 s each on 16 vCPUs (AMD EPYC, Intel Xeon).", "anneals by molecular dynamics, and relaxations with a learned potential, and not DFT, 6 runs (155 to 169 atoms): 76 to 223 s each on one shared H100.", "r²SCAN+rVV10 single point, with a search for lower electronic states, 8 runs (150 to 169 atoms): 926 to 4,392 s each on 16 vCPUs (AMD EPYC, Intel Xeon).", "r²SCAN+rVV10 search for a saddle in the DFT code, with the learned potential PET-MAD choosing the steps, 3 runs (155 to 169 atoms): 394 to 2,747 s each on 16 vCPUs (AMD EPYC, Intel Xeon).", "rev-vdW-DF2 single point, with a search for lower electronic states, 5 runs (150 to 164 atoms): 562 to 1,846 s each on 16 vCPUs (AMD EPYC, Intel Xeon).", "optB88-vdW single point, with a search for lower electronic states, 5 runs (150 to 164 atoms): 507 to 847 s each on 16 vCPUs (AMD EPYC).", "rev-vdW-DF2 single point of a molecule in the DFT code, with a search for lower electronic states (5 atoms): 24 s on 8 vCPUs (AMD EPYC).", "optB88-vdW single point of a molecule in the DFT code, with a search for lower electronic states (5 atoms): 24 s on 8 vCPUs (AMD EPYC).", "a run of the DFT code that needed more memory, 6 runs (169 atoms): 774 to 2,851 s each on 16 vCPUs (AMD EPYC, Intel Xeon).", "rev-vdW-DF2 single point, with a search for lower electronic states, 3 runs (169 atoms): 418 to 1,281 s each on 32 vCPUs (AMD EPYC, Intel Xeon).", "optB88-vdW single point, with a search for lower electronic states, 3 runs (169 atoms): 368 to 738 s each on 32 vCPUs (AMD EPYC, Intel Xeon)."]}